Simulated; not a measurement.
{"formula": "Mg3Rh4B2", "space_group": "P2/m", "property": "orbital make-up of the electronic states", "method": {"name": "r²SCAN, with Löwdin's projections of the states", "program": "our DFT code", "known_error": "In our tests on 61 crystals, our DFT code and VASP agreed within 0.05 eV on a centre and 1 point on a share nine times in ten, but another choice of orbitals often changes a share by 10 to 60% of itself, and typically moves a centre by 0.1 eV, or by 0.3 for an early metal's d and 0.7 for a metal's p."}, "notes": ["Our DFT code projects the states on free atoms' orbitals, made orthogonal by Löwdin's method, and our own script averages over energy, so counts and shares are approximate.", "A shell's centre is the mean energy of the middle 80% of its filled states, over all its element's atoms, and its marks are the means around their 10% and 90% points. Its count includes its share of the bonds, so a formally empty shell has one too.", "Energies are from the Fermi level, and states are counted down to −12 eV, or −17 for B 2p. A shell may have gaps between its marks, so its centre is a mean and needn't be a level. Weight in a distant band can pull a mark far out, and the centre too.", "Densities of states are of both spins, and are converged to about 5%, except beside narrow peaks and in dips. Those at the Fermi level are averaged over about 0.1 eV, so beside a steep edge they take in its tail.", "The rest of the states lies in shells that aren't named, such as most elements' outer s, or in no orbital, as between the atoms. Most metals' empty p shells aren't projected on, so their neighbours' counts and shares take in part of that weight."], "values": {"filled_shells": {"Rh 4d": {"electrons_per_atom": 8.5, "centre_eV": -2.92, "lower_mark_eV": -5.5, "upper_mark_eV": -1.1}, "B 2p": {"electrons_per_atom": 2.5, "centre_eV": -5.11, "lower_mark_eV": -8.0, "upper_mark_eV": -1.6}}, "states_at_the_fermi_level_per_eV_per_atom": 0.3, "mean_states_per_eV_per_atom_in_ranges_from_the_fermi_level": {"−1.5 to 0 eV": 0.55, "−0.3 to 0 eV": 0.36, "0 to 0.3 eV": 0.33, "0 to 1.5 eV": 0.31}, "shares_at_the_fermi_level_percent": {"Rh 4d": 59, "B 2p": 12, "the rest": 29}, "states_at_the_fermi_level_per_eV_per_atom_of_its_element": {"Rh 4d": 0.41, "B 2p": 0.17}}, "structure": {"cell": {"a": 6.417, "b": 2.918, "c": 6.692, "beta": 111.1}, "sites": [["Mg", "1a", 0, 0, 0], ["Mg", "2m", 0.2722, 0, 0.4701], ["Rh", "2n", 0.1169, 0.5, 0.7226], ["Rh", "2n", 0.4086, 0.5, 0.1626], ["B", "2m", 0.3528, 0, 0.894]], "relaxed_in": "r²SCAN", "starting_structure": "a calculated one from the Open Quantum Materials Database"}, "ground_state": {"method": "r²SCAN", "program": "our DFT code", "energy_above_hull_meV_per_atom": 23, "magnetic_order": "none"}, "notes_on_the_results": {"notes": ["Within 1.5 eV of the Fermi level the density of states, per eV and atom and averaged over about 0.1 eV, is highest (1.19) at the lower end of that range. Within 1.5 eV of the Fermi level it is lowest (0.28) at the upper end of that range."]}, "run_times": {"this_property": ["Our DFT code, r²SCAN single point with density of states (9 atoms, 432 k-points, 2,662-point k-mesh for the density of states): 27 s on 16 vCPUs (AMD EPYC)."]}}